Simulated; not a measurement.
{"formula": "VP4O12", "space_group": "Pbcn", "property": "refractive index and optical absorption", "method": {"name": "r²SCAN+U by independent particles, moved to HSE06's gap, without excitons, local fields, phonons or spin–orbit coupling", "program": "dft", "known_error": "We have no test on magnets, and in our tests on 54 other crystals with direct gaps over 1.2 eV, it missed the refractive index measured below the gap by 3% on average."}, "notes": ["The onsets share the error of HSE06's gap. In our tests on seven magnetic oxides of Ti or V, HSE06's gap was 0.9 to 2.2 eV wider than the measured one.", "The remaining notes are on the crystal's structure and ground state.", "r²SCAN+U can choose the wrong magnetic order, or give one to a crystal that really has none.", "A U can give moments to a compound with one d electron that really has none, as it does the metal SrVO₃, and VO₂, whose ions really pair."], "caution": "Some of these results are doubtful; see the notes after them.", "structure": {"cell": {"a": 13.002, "b": 7.985, "c": 8.977}, "sites": [["V", "4c", 0, 0.1593, 0.25], ["P", "8d", 0.1516, 0.3198, 0.0043], ["P", "8d", 0.1452, 0.047, 0.5202], ["O", "8d", 0.0666, 0.0251, 0.6414], ["O", "8d", 0.073, 0.3033, 0.1304], ["O", "8d", 0.13, 0.4236, 0.8757], ["O", "8d", 0.1134, 0.1569, 0.3929], ["O", "8d", 0.1787, 0.1299, 0.9587], ["O", "8d", 0.2449, 0.1251, 0.5919]], "relaxed_in": "r²SCAN+U (U = 1 eV on V)", "starting_structure": "a calculated one from the Materials Project"}, "values": {"refractive_index_at_long_wavelengths": 1.67, "electronic_permittivity": 2.78, "refractive_index_at_589_nm": 1.7, "refractive_index_at_589_nm_by_polarisation": {"along a": 1.69, "along b": 1.66, "along c": 1.77}, "birefringence_at_long_wavelengths": 0.089, "birefringence_at_589_nm": 0.107, "abbe_number": 22, "onset_of_direct_absorption_at_1_per_μm_eV": 3.1, "onset_above_band_gap_eV": 0.16, "onset_of_direct_absorption_at_10_per_μm_eV": 4.05, "direct_absorption_at_589_nm_per_μm": 0, "efficiency_of_an_ideal_solar_cell_0.5_μm_thick_by_direct_absorption_percent": 2.1}, "ground_state": {"method": "r²SCAN+U", "program": "dft", "energy_above_hull_meV_per_atom": 14, "magnetic_order": "ferromagnetic", "kind_of_order_is_decided_in_this_method": false}, "notes_on_the_results": {"notes": ["Every transition is moved up by 1.63 eV, which makes the least direct gap 2.95 eV, as in HSE06. That is also its band gap, to within 0.02 eV.", "The transition across r²SCAN+U's least direct gap, at Γ, is forbidden or nearly so: its Kane energy 2|p|²/m is under 0.01 eV. The first transition at that point whose mean Kane energy is 1 eV or more lies 2.48 eV higher.", "Some polarisation reaches 1 per μm at 2.97 eV, and at 3.12 eV all of them do, a spread of 0.15 eV. By axis, it is first reached at 2.97 eV along a, 3.11 eV along b and 3.09 eV along c. In between, the strongest absorption falls back to 0.64 per μm, at 3.08 eV.", "Up to 10 eV, the mean ε₂, smoothed by 0.1 eV, has 8 peaks, of which the lowest in energy and the most prominent are 0.20 at 3.2 eV, 1.2 at 4.2 eV, 1.6 at 5.5 eV and 1.6 at 6.2 eV.", "Sunlight (AM1.5G) offers 2.2 mA/cm² above the band gap of 2.94 eV, of which a film 500 nm thick on a mirror, with no reflection at its front, absorbs 0.9. With only the radiative loss of a perfect absorber with that gap, a film's efficiency would be 2.1%. That is as uncertain as the absorption near the edge.", "The shift exceeds the gap that it corrects, so the strength of the absorption near the edge is uncertain. Where that absorption is strong, the index is uncertain too, even at long wavelengths. In a magnet one shift for all transitions is crude, and those within an ion's own shell, which colour many such crystals, are missing.", "The remaining notes are on the crystal's structure and ground state.", "The magnetic order is undecided, since the lowest states are too close to rank with confidence."]}, "run_times": {"this_property": ["HSE06 single point with band energies (68 atoms, 8 k-points, bands at 4 k-points, spin-polarised): 58 s on 32 vCPUs (AMD EPYC).", "r²SCAN+U single point with independent-particle optics (68 atoms, 48 k-points, 24-point k-mesh for the optics, 432 bands, k·p interpolation between the k-points, spin-polarised): 6.3 min on 16 vCPUs (Intel Xeon).", "r²SCAN+U single point with independent-particle optics (68 atoms, 48 k-points, 1 k-point for the optics, 106 empty bands, spin-polarised): 5.6 min on 16 vCPUs (Intel Xeon).", "Together these used 3.7 vCPU-hours."]}}